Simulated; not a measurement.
{"formula": "LiIn(IO3)4", "space_group": "P-1", "property": "spin–orbit splittings at the band edges", "method": {"name": "r²SCAN with spin–orbit coupling", "program": "dft", "known_error": "In our tests on 11 semiconductors with no atom heavier than tellurium, r²SCAN's split-off energies were typically 5% under the measured ones (in Carrier and Wei, arXiv:cond-mat/0403409), while its gaps are usually too narrow, and its spin splittings have had only one test against measurement (Sakano et al., arXiv:1205.3005)."}, "notes": ["The bands, and so the gap, were made self-consistent with spin–orbit coupling, with no atom moved.", "The crystal has an inversion, which with time reversal keeps every level twofold, so no band's spins are split.", "Coordinates of k are in the reciprocal axes of the conventional cell.", "The remaining notes are on the crystal's structure and ground state.", "The gap in r²SCAN+rVV10 is typically 20 to 30% too narrow, by our tests."], "structure": {"cell": {"a": 4.829, "b": 6.463, "c": 8.531, "alpha": 85.91, "beta": 89.75, "gamma": 88.94}, "sites": [["Li", "1a", 0, 0, 0], ["In", "1c", 0, 0.5, 0], ["I", "2i", 0.013, 0.7988, 0.6577], ["I", "2i", 0.4913, 0.7227, 0.2625], ["O", "2i", 0.1436, 0.7661, 0.8626], ["O", "2i", 0.2097, 0.0327, 0.6043], ["O", "2i", 0.2441, 0.6144, 0.5727], ["O", "2i", 0.2536, 0.2665, 0.8962], ["O", "2i", 0.2827, 0.5123, 0.1913], ["O", "2i", 0.2788, 0.9384, 0.1878]], "relaxed_in": "r²SCAN+rVV10", "starting_structure": "a calculated one from the Materials Project"}, "values": {"r²SCAN_gap_without_the_coupling_eV": 3.78, "r²SCAN_gap_with_the_coupling_eV": 3.71, "valence_top_at": "zone-boundary point k = (0.5, 0.5, 0)", "conduction_bottom_at": "near k = (0.42, 0.4, −0.12)", "valence_spin_splitting_meV": 0, "valence_spin_splitting_coefficient_α_eV_Å": 0, "conduction_spin_splitting_meV": 0, "conduction_spin_splitting_coefficient_α_eV_Å": 0}, "measured": ["Measured: band gap 4.27 eV (optical diffuse reflectance)."], "ground_state": {"method": "r²SCAN+rVV10", "program": "dft", "energy_above_hull_meV_per_atom": 0, "magnetic_order": "none"}, "notes_on_the_results": {"notes": ["Without the coupling, neither edge is a threefold level that lies clear of the other bands, so no split-off energy is given."]}, "run_times": {"this_property": ["r²SCAN single point (18 atoms, 36 k-points): 12 s on 4 vCPUs (AMD EPYC).", "r²SCAN single point (18 atoms, 144 k-points): 18 s on 16 vCPUs (AMD EPYC).", "r²SCAN single point with band energies, 2 runs (18 atoms, 36 k-points): 7 s (bands at 39 k-points) and 9 s (bands at 156 k-points) on 16 vCPUs (AMD EPYC).", "r²SCAN single point with band energies, 2 runs (18 atoms, 36 k-points, bands at 15 k-points): 15 to 19 s each on 4 vCPUs (AMD EPYC).", "r²SCAN+SOC single point with band energies (18 atoms, 36 k-points, with a search for the band edges over many further k-points): 16 s on 16 vCPUs (AMD EPYC).", "Together these used 16 vCPU-minutes."]}}